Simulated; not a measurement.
{"material": "amorphous Ge₃₆Sb₃₀Te₃₄", "family": "infrared chalcogenide glasses", "design": {"base": "Te", "second": "Ge", "second_percent": 36, "third": "Sb", "third_percent": 30, "fourth": null, "fourth_percent": 0}, "nominal_atomic_percent": {"Ge": 36.0, "Sb": 30.0, "Te": 34.0}, "method": "One cell of this glass, which learned potentials quenched from the melt and DFT then relaxed. One cell's values scatter about the glass's. The melts were cooled under a load, which was chosen to bring six trial glasses near their measured densities. So fast a quench leaves more disorder than a real glass has, and the composition may really crystallise or unmix. The cells were relaxed in r²SCAN+rVV10 at one k-point, without spin, first by VASP and then more tightly by our DFT code, which moved this cell's atoms by up to 0.06 Å. The density, the neighbours, the spectrum and HSE06's levels are our DFT code's, of the cells as it left them. The moduli, the formation energy and any dielectric constant are VASP's, of the cells as VASP had left them. A cell counts as relaxed if no force is over 0.15 eV/Å. A learned potential proposes how the ions follow a strain or a field, and directions in which it slides are pinned. That can leave one cell's modulus a fifth too high. The moduli are Voigt's averages, an upper bound. Neighbours are counted within 0.4 Å of the sum of their covalent radii but not across four-membered rings, and their means are over the atoms. The mean bond length averages each kind of bond's median. The formation energy is from the elements' crystals and molecules, whose runs had their own cutoff and k-meshes, with no correction. The electrons' responses are plain r²SCAN's. The spectrum is our DFT code's, of independent electrons on a 2×2×2 mesh, with the empty bands raised by HSE06's shift. Tauc's line is fitted where α is 100,000 to 400,000 per cm. The index is at 1550 nm, from that spectrum alone. The index leaves out the defects' absorption, below the Tauc gap or under 0.25 eV in r²SCAN. A nearly gapless cell's index can be a fifth from the others'. In plain r²SCAN this cell's gap is 0.31 eV at Γ, but it has none on the spectrum's mesh, so a gap at Γ overstates its band gap.", "check_against_measurements": {"summary": "Against measurements on chalcogenide films and glasses, this method's mean error, and its root-mean-square error in a change, were: density 3% low and 4% (32 cases, and 1 with no value); Young's modulus 14% low and 20% (32 cases); index 7% high and 11% (18 cases); dielectric constant κ 4% high and 24% (8 cases, and 2 with no value); Tauc gap 22% low and 29% (27 cases). Over amorphous materials of all sorts, they were 1% high and 2% for 50 bond lengths, and 1% high and 13% for 53 coordination numbers. Between like materials the Tauc gap did no better than predicting no change. There were too few cases to judge dielectric constant κ. No formation energy or thermal conductivity was compared. The check didn't have our DFT code's relaxation, spectra and levels, so the errors with those are untested.", "properties": {"density": {"bar": "met", "least_change_taken_as_resolved": "10%"}, "Young's modulus": {"bar": "missed, with an error in a change of 20%, against a bar of 13% and 44% for predicting no change", "least_change_taken_as_resolved": "22%"}, "refractive index": {"bar": "missed, with an error in a change of 11%, against a bar of 3.5% and 22% for predicting no change", "least_change_taken_as_resolved": "13%"}, "mean bond length": {"bar": "missed, with an error in a change of 2.7% among films, against a bar of 2% and 22% for predicting no change", "least_change_taken_as_resolved": "4%"}, "mean coordination number": {"bar": "missed, with an error in a change of 13% (15% among films), against a bar of 10% and 69% for predicting no change", "least_change_taken_as_resolved": "17%"}}, "failed": {"Tauc gap, between like materials": "an error in a change of 29%, against a bar of 9% and 24% for predicting no change"}}, "atoms_in_the_cell": {"Ge": 36, "Sb": 30, "Te": 34}, "density_g_per_cm3": 5.72, "youngs_modulus_gpa": null, "mean_coordination": 3.12, "mean_bond_length_angstrom": 2.725, "formation_energy_ev_per_atom": 0.098, "refractive_index": 5.106, "tauc_gap_ev": null, "bulk_modulus_gpa": null, "shear_modulus_gpa": null, "hse06_gap_between_levels_at_gamma_ev": 0.465, "failures": ["It gave no response to a field. As VASP had left it, its gap in r²SCAN is under 0.25 eV, which is too narrow for a finite field."], "structure_from_the_learned_potential": {"cubic_cell_side_angstrom": 14.438, "positions_angstrom": {"Ge": [[11.006, 0.683, 11.426], [6.701, 2.073, 4.737], [12.481, 7.146, 8.411], [4.023, 14.115, 7.097], [3.517, 8.255, 2.922], [9.653, 3.387, 7.7], [12.155, 1.814, 2.459], [3.569, 9.493, 6.518], [4.418, 5.786, 5.281], [7.222, 3.354, 6.825], [9.893, 6.96, 5.813], [8.767, 3.049, 10.032], [1.312, 5.795, 8.885], [8.316, 10.552, 0.821], [12.898, 9.671, 12.314], [1.795, 2.368, 9.686], [6.888, 8.748, 14.334], [11.847, 11.717, 13.114], [11.877, 12.899, 11.029], [11.595, 5.983, 2.624], [5.595, 12.536, 13.12], [9.602, 14.006, 0.459], [9.447, 11.923, 13.589], [4.643, 0.355, 12.817], [0.73, 1.681, 13.537], [1.186, 14.231, 11.802], [0.479, 14.005, 4.785], [13.574, 6.469, 4.048], [5.056, 6.316, 3.004], [4.147, 10.636, 12.346], [1.97, 12.139, 3.931], [3.45, 6.954, 14.043], [8.713, 0.631, 10.581], [12.822, 10.426, 1.706], [0.875, 7.933, 2.673], [4.804, 9.35, 8.669]], "Sb": [[13.817, 8.455, 0.16], [4.147, 4.078, 1.852], [4.32, 9.288, 0.578], [7.764, 12.26, 11.52], [14.066, 13.246, 9.665], [7.862, 8.671, 5.565], [13.089, 11.241, 7.643], [0.604, 10.394, 10.904], [13.317, 12.817, 0.632], [9.342, 5.204, 3.879], [8.272, 6.496, 11.466], [7.444, 9.768, 8.31], [7.563, 7.306, 2.862], [5.13, 4.887, 13.677], [2.183, 7.916, 11.903], [11.426, 1.169, 13.934], [7.283, 0.448, 1.389], [7.657, 6.19, 14.328], [0.313, 5.729, 11.416], [14.191, 3.97, 5.083], [10.237, 9.505, 2.449], [9.856, 3.543, 14.208], [7.065, 12.632, 4.611], [10.565, 11.541, 9.157], [3.576, 4.021, 8.445], [12.429, 4.382, 0.699], [11.279, 7.164, 0.247], [12.706, 0.945, 8.058], [3.408, 0.305, 10.435], [6.158, 12.131, 1.284]], "Te": [[4.911, 10.013, 4.355], [0.536, 8.38, 8.564], [14.29, 10.384, 3.904], [6.85, 1.707, 13.254], [9.575, 10.903, 4.928], [1.647, 5.625, 1.008], [4.745, 0.261, 4.464], [5.745, 1.786, 8.331], [3.111, 3.569, 5.676], [12.9, 2.27, 10.66], [2.118, 11.66, 6.609], [1.551, 11.964, 13.197], [2.344, 7.28, 5.906], [13.563, 4.614, 7.789], [6.597, 4.371, 10.62], [2.109, 3.629, 12.09], [11.072, 8.822, 10.682], [3.016, 0.895, 0.349], [9.637, 6.036, 8.239], [10.44, 4.559, 11.589], [6.97, 3.352, 2.488], [6.749, 9.478, 11.773], [6.385, 5.935, 6.974], [8.774, 0.466, 4.543], [1.433, 0.878, 6.877], [0.296, 1.312, 2.799], [6.728, 12.379, 7.457], [11.151, 13.51, 2.535], [12.281, 8.097, 5.793], [9.951, 14.408, 8.204], [12.5, 13.316, 5.789], [4.171, 7.181, 10.001], [11.589, 2.743, 4.933], [3.884, 11.49, 9.783]]}}, "structure_relaxed_by_dft": {"cubic_cell_side_angstrom": 14.548, "positions_angstrom": {"Ge": [[10.961, 0.654, 11.592], [6.65, 2.065, 4.735], [12.569, 7.257, 8.415], [4.065, 14.188, 7.19], [3.563, 8.396, 2.919], [9.623, 3.304, 7.68], [12.057, 1.741, 2.596], [3.558, 9.491, 6.553], [4.444, 5.778, 5.267], [7.212, 3.343, 6.816], [10.025, 6.892, 5.81], [8.776, 3.027, 10.027], [1.35, 5.811, 8.974], [8.448, 10.687, 0.824], [13.037, 9.752, 12.473], [1.812, 2.363, 9.793], [6.891, 8.935, 14.483], [12.0, 11.845, 13.247], [12.031, 13.054, 11.146], [11.727, 5.955, 2.521], [5.62, 12.645, 13.269], [9.689, 14.146, 0.459], [9.568, 12.055, 13.683], [4.706, 0.39, 12.968], [0.727, 1.62, 13.617], [1.332, 14.314, 11.843], [0.522, 14.078, 4.879], [13.721, 6.367, 3.966], [5.074, 6.441, 2.993], [4.227, 10.709, 12.385], [1.964, 12.152, 3.942], [3.378, 7.214, 14.224], [8.701, 0.626, 10.637], [12.93, 10.512, 1.837], [0.896, 7.929, 2.691], [4.804, 9.396, 8.692]], "Sb": [[14.007, 8.627, 0.233], [4.219, 4.203, 1.813], [4.309, 9.504, 0.634], [7.806, 12.383, 11.666], [14.159, 13.613, 9.708], [7.907, 8.56, 5.553], [13.258, 11.483, 7.859], [0.619, 10.448, 11.011], [13.389, 12.908, 0.74], [9.482, 5.147, 3.826], [8.221, 6.467, 11.466], [7.468, 9.621, 8.282], [7.645, 7.296, 2.82], [5.015, 5.14, 13.751], [2.273, 8.089, 11.939], [11.507, 1.248, 14.057], [7.35, 0.478, 1.346], [7.596, 6.343, 14.365], [0.35, 5.881, 11.5], [14.208, 3.93, 5.185], [10.324, 9.604, 2.527], [9.97, 3.634, 14.161], [7.034, 12.648, 4.658], [10.677, 11.71, 9.287], [3.603, 4.008, 8.527], [12.595, 4.583, 0.375], [11.522, 7.235, 0.192], [12.721, 1.111, 8.128], [3.574, 0.373, 10.555], [6.319, 12.28, 1.336]], "Te": [[5.048, 9.991, 4.489], [0.553, 8.376, 8.669], [14.403, 10.459, 4.04], [6.919, 1.764, 13.335], [9.611, 10.871, 4.974], [1.572, 5.762, 0.94], [4.736, 0.189, 4.566], [5.828, 1.681, 8.321], [3.169, 3.541, 5.729], [12.73, 2.361, 10.749], [2.114, 11.659, 6.615], [1.576, 12.041, 13.29], [2.358, 7.256, 5.964], [13.676, 4.694, 7.919], [6.598, 4.281, 10.785], [2.078, 3.695, 12.22], [11.295, 8.871, 10.781], [3.017, 0.932, 0.352], [9.782, 5.901, 8.213], [10.461, 4.641, 11.529], [6.937, 3.441, 2.53], [6.856, 9.618, 11.891], [6.394, 5.946, 6.976], [8.711, 0.419, 4.608], [1.527, 0.824, 6.994], [0.139, 1.299, 2.91], [7.043, 12.312, 7.567], [11.21, 13.591, 2.587], [12.423, 7.996, 5.712], [10.071, 14.499, 8.288], [12.636, 13.439, 5.873], [4.3, 7.267, 10.137], [11.575, 2.833, 5.076], [3.993, 11.595, 9.851]]}}, "structure_as_vasp_had_left_it": {"cubic_cell_side_angstrom": 14.562, "positions_angstrom": {"Ge": [[10.977, 0.654, 11.608], [6.638, 2.058, 4.743], [12.576, 7.265, 8.418], [4.04, 14.169, 7.204], [3.564, 8.407, 2.925], [9.64, 3.29, 7.686], [12.052, 1.748, 2.603], [3.562, 9.506, 6.564], [4.448, 5.787, 5.267], [7.226, 3.344, 6.816], [10.036, 6.889, 5.806], [8.782, 3.029, 10.037], [1.383, 5.834, 8.983], [8.459, 10.692, 0.826], [13.052, 9.762, 12.481], [1.815, 2.369, 9.795], [6.903, 8.938, 14.495], [12.01, 11.854, 13.264], [12.041, 13.061, 11.156], [11.753, 5.941, 2.515], [5.629, 12.658, 13.287], [9.695, 14.166, 0.464], [9.574, 12.07, 13.697], [4.712, 0.392, 12.984], [0.731, 1.636, 13.638], [1.325, 14.331, 11.862], [0.512, 14.092, 4.877], [13.741, 6.364, 3.971], [5.079, 6.449, 2.988], [4.221, 10.723, 12.412], [1.966, 12.169, 3.935], [3.385, 7.223, 14.237], [8.702, 0.629, 10.671], [12.944, 10.528, 1.839], [0.898, 7.933, 2.695], [4.806, 9.403, 8.708]], "Sb": [[14.03, 8.64, 0.235], [4.213, 4.203, 1.808], [4.321, 9.519, 0.638], [7.811, 12.395, 11.67], [14.171, 13.625, 9.713], [7.914, 8.56, 5.555], [13.261, 11.488, 7.86], [0.618, 10.471, 11.007], [13.406, 12.931, 0.741], [9.497, 5.133, 3.822], [8.255, 6.492, 11.476], [7.477, 9.618, 8.296], [7.659, 7.297, 2.812], [5.017, 5.139, 13.752], [2.267, 8.102, 11.954], [11.525, 1.259, 14.08], [7.348, 0.489, 1.353], [7.61, 6.339, 14.38], [0.341, 5.894, 11.507], [14.232, 3.932, 5.207], [10.336, 9.601, 2.528], [9.98, 3.653, 14.166], [7.035, 12.645, 4.656], [10.679, 11.711, 9.295], [3.66, 3.975, 8.532], [12.62, 4.597, 0.343], [11.531, 7.255, 0.198], [12.721, 1.113, 8.132], [3.571, 0.366, 10.568], [6.328, 12.284, 1.35]], "Te": [[5.057, 10.005, 4.498], [0.544, 8.401, 8.68], [14.42, 10.466, 4.044], [6.926, 1.777, 13.344], [9.615, 10.882, 4.975], [1.573, 5.767, 0.939], [4.725, 0.168, 4.573], [5.825, 1.697, 8.337], [3.177, 3.542, 5.729], [12.752, 2.36, 10.762], [2.118, 11.685, 6.621], [1.575, 12.055, 13.308], [2.358, 7.267, 5.976], [13.7, 4.705, 7.943], [6.615, 4.309, 10.796], [2.085, 3.712, 12.225], [11.305, 8.87, 10.793], [3.027, 0.944, 0.36], [9.798, 5.895, 8.214], [10.487, 4.647, 11.526], [6.936, 3.438, 2.537], [6.855, 9.62, 11.9], [6.407, 5.95, 6.976], [8.709, 0.417, 4.602], [1.517, 0.829, 6.995], [0.13, 1.316, 2.915], [7.043, 12.311, 7.576], [11.219, 13.599, 2.594], [12.434, 8.004, 5.705], [10.068, 14.508, 8.303], [12.634, 13.453, 5.877], [4.292, 7.268, 10.146], [11.583, 2.848, 5.093], [3.991, 11.605, 9.867]]}}, "notes_on_the_results": {"why_null": "Values of tauc_gap_ev that aren't known to be sound are left out. Values of youngs_modulus_gpa, bulk_modulus_gpa and shear_modulus_gpa that aren't known to be sound are left out."}, "run_times": ["melt and quench on a learned NEP in LAMMPS, and an anneal on PET-MAD-S 1.6, 6 runs (100 atoms): 985 to 1,676 s each on 4 vCPUs (AMD EPYC).", "r²SCAN+rVV10 relaxation in our DFT code, 6 runs (100 atoms): 59 to 201 s each on 8 vCPUs (AMD EPYC).", "r²SCAN optical spectrum and HSE06 levels in our DFT code, 6 runs (100 atoms): 107 to 166 s each on 16 vCPUs (AMD EPYC)."]}